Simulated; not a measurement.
{"formula": "PdAuZn4", "space_group": "C2/m", "property": "orbital make-up of the electronic states", "method": {"name": "r²SCAN, with Löwdin's projections of the states", "program": "our DFT code", "known_error": "In our tests on 61 crystals, our DFT code and VASP agreed within 0.05 eV on a centre and 1 point on a share nine times in ten, but another choice of orbitals often changes a share by 10 to 60% of itself, and typically moves a centre by 0.1 eV, or by 0.3 for an early metal's d and 0.7 for a metal's p."}, "notes": ["Our DFT code projects the states on free atoms' orbitals, made orthogonal by Löwdin's method, and our own script averages over energy, so counts and shares are approximate.", "A shell's centre is the mean energy of the middle 80% of its filled states, over all its element's atoms, and its marks are the means around their 10% and 90% points. Its count includes its share of the bonds, so a formally empty shell has one too.", "In our tests against measurement (in arXiv:1505.05245 and arXiv:2007.11150), r²SCAN put the d states of Zn and Cd 1.6 to 3.2 eV too high.", "Energies are from the Fermi level, and states are counted down to −12 eV, or −17 for Zn 3d. A shell may have gaps between its marks, so its centre is a mean and needn't be a level. Weight in a distant band can pull a mark far out, and the centre too.", "Densities of states are of both spins, and are converged to about 5%, except beside narrow peaks and in dips. Those at the Fermi level are averaged over about 0.1 eV, so beside a steep edge they take in its tail.", "These states are calculated without spin–orbit coupling, which would split Au 5d."], "caution": "Some of these results are doubtful; see the notes after them.", "structure": {"cell": {"a": 5.316, "b": 7.234, "c": 5.31, "beta": 113.73}, "sites": [["Pd", "2a", 0, 0, 0], ["Au", "2d", 0, 0.5, 0.5], ["Zn", "8j", 0.2471, 0.3095, 0.2417]], "relaxed_in": "r²SCAN", "starting_structure": "a calculated one from the Alexandria database"}, "values": {"filled_shells": {"Pd 4d": {"electrons_per_atom": 9.6, "centre_eV": -3.21, "lower_mark_eV": -5.4, "upper_mark_eV": -2.0}, "Au 5d": {"electrons_per_atom": 9.8, "centre_eV": -5.15, "lower_mark_eV": -7.1, "upper_mark_eV": -3.6}, "Zn 3d": {"electrons_per_atom": 10.0, "centre_eV": -7.56, "lower_mark_eV": -8.1, "upper_mark_eV": -6.8}}, "states_at_the_fermi_level_per_eV_per_atom": 0.36, "mean_states_per_eV_per_atom_in_ranges_from_the_fermi_level": {"−1.5 to 0 eV": 0.31, "−0.3 to 0 eV": 0.35, "0 to 0.3 eV": 0.35, "0 to 1.5 eV": 0.28}, "shares_at_the_fermi_level_percent": {"Pd 4d": 11, "Au 5d": 5, "Zn 3d": 1, "the rest": 83}, "states_at_the_fermi_level_per_eV_per_atom_of_its_element": {"Pd 4d": 0.24, "Au 5d": 0.1, "Zn 3d": 0.007}}, "ground_state": {"method": "r²SCAN", "program": "our DFT code", "energy_above_hull_meV_per_atom": 101, "magnetic_order": "none"}, "notes_on_the_results": {"notes": ["Within 1.5 eV of the Fermi level the density of states, per eV and atom and averaged over about 0.1 eV, is highest (0.37) at −0.40 eV. Within 1.5 eV of the Fermi level it is lowest (0.22) at the upper end of that range.", "The rest of the states lies in shells that aren't named, such as most elements' outer s, or in no orbital, as between the atoms. At the Fermi level it is so large that the named shells are a poor description. Most metals' empty p shells aren't projected on, so their neighbours' counts and shares take in part of that weight."]}, "run_times": {"this_property": ["Our DFT code, r²SCAN single point with density of states (6 atoms, 567 k-points, 3,584-point k-mesh for the density of states): 37 s on 16 vCPUs (Intel Xeon)."]}}